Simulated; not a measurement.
{"formula": "Sr2CaMgSe4", "space_group": "P2/m", "property": "orbital make-up of the electronic states", "method": {"name": "r²SCAN+rVV10, with Löwdin's projections of the states", "program": "our DFT code", "known_error": "In our tests on 61 crystals, our DFT code and VASP agreed within 0.05 eV on a centre and 1 point on a share nine times in ten, but another choice of orbitals often changes a share by 10 to 60% of itself, and typically moves a centre by 0.1 eV, or by 0.3 for an early metal's d and 0.7 for a metal's p."}, "notes": ["Our DFT code projects the states on free atoms' orbitals, made orthogonal by Löwdin's method, and our own script averages over energy, so counts and shares are approximate.", "A shell's centre is the mean energy of the middle 80% of its filled states, over all its element's atoms, and its marks are the means around their 10% and 90% points. Its count includes its share of the bonds, so a formally empty shell has one too.", "Energies are from the valence-band top, and states are counted down to −17 eV. A shell may have gaps between its marks, so its centre is a mean and needn't be a level. Weight in a distant band can pull a mark far out, and the centre too.", "The shares of the highest filled and the lowest empty state are means over any states that are degenerate with them. Those within 0.3 eV can differ, since a flatter band nearby can outweigh that state.", "The rest of the states lies in shells that aren't named, such as most elements' outer s, or in no orbital, as between the atoms. Most metals' empty p shells aren't projected on, so their neighbours' counts and shares take in part of that weight.", "The empty d shells of Sr and Ca are projected on for the shares, and not for the counts.", "The d shells of Sr and Ca are wide enough to take in part of the neighbours' states, so their weight in the filled states can be too high.", "These states are calculated without spin–orbit coupling, which would split Se 4p.", "The remaining notes are on the crystal's structure and ground state.", "The gap in r²SCAN+rVV10 is typically 20 to 30% too narrow, by our tests."], "structure": {"cell": {"a": 7.32, "b": 4.219, "c": 7.316, "beta": 109.53}, "sites": [["Sr", "1a", 0, 0, 0], ["Sr", "1f", 0, 0.5, 0.5], ["Ca", "1e", 0.5, 0.5, 0], ["Mg", "1g", 0.5, 0, 0.5], ["Se", "2m", 0.2692, 0, 0.7489], ["Se", "2n", 0.2759, 0.5, 0.2671]], "relaxed_in": "r²SCAN+rVV10", "starting_structure": "a calculated one from the Alexandria database"}, "values": {"filled_shells": {"Se 4p": {"electrons_per_atom": 5.4, "centre_eV": -1.51, "lower_mark_eV": -2.8, "upper_mark_eV": -0.7}}, "shares_within_0.3_eV_of_the_valence_band_top_percent": {"Se 4p": 95, "Sr 4d": 3, "Ca 3d": 1, "the rest": 2}, "shares_within_0.3_eV_of_the_conduction_band_bottom_percent": {"Sr 4d": 64, "Ca 3d": 25, "Se 4p": 3, "the rest": 7}, "shares_of_the_highest_filled_state_percent": {"Se 4p": 98, "the rest": 2}, "shares_of_the_lowest_empty_state_percent": {"Sr 4d": 67, "Ca 3d": 24, "Se 4p": 3, "the rest": 6}}, "ground_state": {"method": "r²SCAN+rVV10", "program": "our DFT code", "energy_above_hull_meV_per_atom": 49, "magnetic_order": "none"}, "run_times": {"this_property": ["Our DFT code, r²SCAN+rVV10 single point with density of states, 2 runs (8 atoms, 96 k-points, 832-point k-mesh for the density of states): 20 to 24 s each on 16 vCPUs (AMD EPYC).", "Of these, the runs added for the analysis of the shells (methods run: r²SCAN+rVV10) used 5.3 vCPU-minutes.", "Of these, the runs added for the analysis of the band edges (methods run: r²SCAN+rVV10) used 6.4 vCPU-minutes.", "A calculation may also rest on runs that weren't added for it."]}}